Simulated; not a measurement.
{"formula": "Y5Cu4Ag", "space_group": "P4/mmm", "property": "optical response and colour of a metal", "method": {"name": "r²SCAN", "program": "dft", "known_error": "In our tests on 21 metals, its reflectance near 633 nm missed the measured one by 4 percentage points in the median, but by 19 to 28 in copper, TiN and AuAl₂, and in an earlier test by 38 in VN."}, "notes": ["The spectrum is that of independent particles, without local fields or spin–orbit coupling. The free electrons' damping isn't calculated, but taken as 0.1 eV. The transitions between bands are smeared by 0.1 eV, and their lifetimes, which would smooth peaks and dips, are left out.", "A reflectance is a flat surface's at normal incidence, and the colour is that of its mirror reflection in daylight. They and ε are means over polarisations. The film is free-standing and has that mean ε, and the sunlight is AM1.5G. The sphere is far smaller than the wavelength, and a value for a range is a mean over photon energy.", "r²SCAN puts the filled d bands of Cu too high, so any transitions from them begin too low, in a true metal by some tenths of an eV.", "The lowest plasmon is taken as the first energy at which ε₁ rises through zero with an ε₂ under 2, or under 5 if that zero is sharp. The strongest peak of energy loss can lie far higher. Over 8 eV ε₁ often grazes zero, so the plasmon can be many eV wide, and another zero could have counted. Its energy hasn't been tested against measurement."], "values": {"unscreened_plasma_energy_of_free_electrons_eV": 4.9, "least_unscreened_plasma_energy_over_polarisations_eV": 4.59, "polarisation_of_plasmon_and_onset": "none, as they are those of the mean ε", "lowest_plasmon_eV": 11.92, "interband_onset_eV": null, "reflectance_percent": {"450 nm": 35, "550 nm": 38, "633 nm": 49, "650 nm": 54}, "permittivity_at_633_nm": {"ε1": -3.3, "ε2": 5.8}, "interband_ε2": {"0.5 eV": 50, "0.75 eV": 50, "1 eV": 31, "1.25 eV": 13, "1.5 eV": 7.3, "2 eV": 5.6, "3 eV": 6.1, "5 eV": 7.9}, "plasmonic_quality_−ε1/ε2_at_633_nm": 0.56, "colour_CIELAB": {"L*": 69, "a*": 4, "b*": 6, "C*": 7}, "sunlight_absorbed_by_an_opaque_piece_percent": 38, "daylight_through_a_10_nm_film_percent": 51, "width_of_hyperbolic_range_eV": 0.0, "absorption_of_a_small_sphere_in_water_um2_per_um3": {"400 to 700 nm": 31, "700 to 1350 nm": 6.4}, "mean_interband_ε2_from_800_to_2500_nm": 30}, "structure": {"cell": {"a": 3.491, "c": 17.539}, "sites": [["Y", "1a", 0, 0, 0], ["Y", "2g", 0, 0, 0.196], ["Y", "2g", 0, 0, 0.3912], ["Cu", "2h", 0.5, 0.5, 0.0978], ["Cu", "2h", 0.5, 0.5, 0.2946], ["Ag", "1d", 0.5, 0.5, 0.5]], "relaxed_in": "r²SCAN", "starting_structure": "a calculated one from the Alexandria database"}, "ground_state": {"method": "r²SCAN", "program": "dft", "energy_above_hull_meV_per_atom": 19, "magnetic_order": "none"}, "notes_on_the_results": {"notes": ["The free electrons' plasma energy is 4.90 eV (5.1 across c and 4.6 along c). The mean ε₁ first rises through zero at 2.67 eV, but with an ε₂ of 7.1 that is too damped to count as a plasmon. The lowest zero that is sharp, or has little loss, is the plasmon at 11.92 eV.", "Up to 8 eV, the mean ε₂ of the transitions between bands has local peaks of 7.5 at 2.4 eV and 10 at 4.2 eV. It is already over 1 at 0.3 eV, the lowest energy that is looked at, so no onset is given. A clear window, in which it stays under 1 just above the plasmon, is looked for only where the plasmon lies under 5 eV.", "Between 0.5 and 5 eV, a small sphere of it in water absorbs with its most prominent peak at 1.96 eV, where its cross-section for each volume is 36 μm² per μm³ and ε is −3.4 + 5.7i. By 5 eV that cross-section has risen further, to 66. The sphere's plasmon needs ε₁ near −3.5 and a small ε₂.", "From 2.63 eV to 2.69 eV, ε₁ is negative for one polarisation and positive for another. But to count as hyperbolic it has to be larger in size than ε₂ in both, and no such range is 0.05 eV wide. Within that stretch it comes nearest at 2.68 eV, where ε is 0.08 + 7.1i across c and −0.09 + 6.9i along c."]}, "run_times": {"this_property": ["r²SCAN single point with independent-particle optics (10 atoms, 324 k-points, 162-point k-mesh for the optics, 164 bands, k·p interpolation between the k-points): 2.1 min on 4 vCPUs (AMD EPYC)."]}}